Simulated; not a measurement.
{"formula": "In4Ga5Sn2", "space_group": "P2/m", "property": "orbital make-up of the electronic states", "method": {"name": "r²SCAN, with Löwdin's projections of the states", "program": "our DFT code", "known_error": "In our tests on 61 crystals, our DFT code and VASP agreed within 0.05 eV on a centre and 1 point on a share nine times in ten, but another choice of orbitals often changes a share by 10 to 60% of itself, and typically moves a centre by 0.1 eV, or by 0.3 for an early metal's d and 0.7 for a metal's p."}, "notes": ["Our DFT code projects the states on free atoms' orbitals, made orthogonal by Löwdin's method, and our own script averages over energy, so counts and shares are approximate.", "A shell's centre is the mean energy of the middle 80% of its filled states, over all its element's atoms, and its marks are the means around their 10% and 90% points. Its count includes its share of the bonds, so a formally empty shell has one too.", "Energies are from the Fermi level, and states are counted down to −17 eV. A shell may have gaps between its marks, so its centre is a mean and needn't be a level. Weight in a distant band can pull a mark far out, and the centre too.", "Densities of states are of both spins, and are converged to about 5%, except beside narrow peaks and in dips. Those at the Fermi level are averaged over about 0.1 eV, so beside a steep edge they take in its tail.", "The rest of the states lies in shells that aren't named, such as most elements' outer s, or in no orbital, as between the atoms.", "These states are calculated without spin–orbit coupling, which would split In 5p and Sn 5p.", "The remaining notes are on the crystal's structure and ground state.", "r²SCAN puts grey tin, the reference for Sn, about 0.1 eV per atom too far below white tin, the metal (against the real difference in Mehl et al., arXiv:2010.07168). So a metal's formation energy can be about 0.1 eV too high for each Sn atom, as our fit to measured intermetallics also finds, with a wide scatter. That changes its energy above the hull only where elemental Sn is a competing phase."], "values": {"filled_shells": {"In 5s": {"electrons_per_atom": 1.2, "centre_eV": -4.66, "lower_mark_eV": -8.8, "upper_mark_eV": -1.1}, "In 5p": {"electrons_per_atom": 1.6, "centre_eV": -3.84, "lower_mark_eV": -9.1, "upper_mark_eV": -0.6}, "Ga 4s": {"electrons_per_atom": 1.2, "centre_eV": -5.77, "lower_mark_eV": -9.8, "upper_mark_eV": -1.4}, "Ga 4p": {"electrons_per_atom": 2.0, "centre_eV": -3.85, "lower_mark_eV": -8.5, "upper_mark_eV": -0.7}, "Sn 5s": {"electrons_per_atom": 1.5, "centre_eV": -6.62, "lower_mark_eV": -9.8, "upper_mark_eV": -1.9}, "Sn 5p": {"electrons_per_atom": 2.3, "centre_eV": -3.07, "lower_mark_eV": -7.5, "upper_mark_eV": -0.5}}, "states_at_the_fermi_level_per_eV_per_atom": 0.39, "mean_states_per_eV_per_atom_in_ranges_from_the_fermi_level": {"−1.5 to 0 eV": 0.42, "−0.3 to 0 eV": 0.43, "0 to 0.3 eV": 0.41, "0 to 1.5 eV": 0.43}, "shares_at_the_fermi_level_percent": {"Ga 4p": 31, "In 5p": 24, "Sn 5p": 18, "Ga 4s": 11, "In 5s": 10, "Sn 5s": 4, "the rest": 2}, "states_at_the_fermi_level_per_eV_per_atom_of_its_element": {"In 5s": 0.11, "In 5p": 0.26, "Ga 4s": 0.09, "Ga 4p": 0.27, "Sn 5s": 0.076, "Sn 5p": 0.39}}, "structure": {"cell": {"a": 6.811, "b": 4.272, "c": 9.246, "beta": 102.7}, "sites": [["In", "2m", 0.2306, 0, 0.8808], ["In", "2m", 0.3587, 0, 0.3434], ["Ga", "1b", 0, 0.5, 0], ["Ga", "2n", 0.077, 0.5, 0.2894], ["Ga", "2n", 0.405, 0.5, 0.1129], ["Sn", "2n", 0.2837, 0.5, 0.6144]], "relaxed_in": "r²SCAN", "starting_structure": "a calculated one from the Alexandria database"}, "ground_state": {"method": "r²SCAN", "program": "our DFT code", "energy_above_hull_meV_per_atom": 108, "magnetic_order": "none"}, "notes_on_the_results": {"notes": ["Within 1.5 eV of the Fermi level the density of states, per eV and atom and averaged over about 0.1 eV, is highest (0.46) at the upper end of that range. Within 1.5 eV of the Fermi level it is lowest (0.39) at the Fermi level."]}, "run_times": {"this_property": ["Our DFT code, r²SCAN single point with density of states (11 atoms, 192 k-points, 1,200-point k-mesh for the density of states): 38 s on 16 vCPUs (AMD EPYC)."]}}